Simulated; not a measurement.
{"film": "amorphous Al₂O₃", "guest": "Ge", "method": "Plane-wave PAW DFT in our DFT code, at Γ, in fixed periodic cells with one added atom of the guest. Many starts were proposed by a learned potential, and r²SCAN found every structure here, with a cutoff of 330 eV, coarse grids and a held total spin. Energies are single points at those structures, with a free spin and the program's search for lower electronic states, in r²SCAN, r²SCAN+rVV10 and PBEsol at 570 eV, and in HSE06 and DD-PBE0 at 510 eV. (The cutoffs are smooth, and the program's warnings quote their upper ends, 10% higher.) Another method may prefer another site, spin or path than r²SCAN's. DD-PBE0 is PBE0 with 1/ε∞ of exact exchange, here 0.36. A full shell with a wide gap was tested for a magnetic state only in r²SCAN. There is no spin–orbit coupling, and no thermal or zero-point term. A cell's highest filled and lowest empty Kohn–Sham levels are given where they lie at the guest, shifted for its images, which can put them outside the gap.", "cells": "The film is modelled by 6 periodic cells, with no surface, which were chosen from 8 for a low energy and a wide gap. First the learned potential PET-MAD-S 1.6 quenched them from the melt at a median rate of about 60 K/ps, with springs to keep hot anions from pairing. r²SCAN, in an earlier build of our DFT code, then aged each by keeping whichever of over 100 local disturbances lowered it, and r²SCAN+rVV10 relaxed it to zero stress. This record uses 4 of them.", "check_against_measurements": "We found no measured energy of solution or charge level to check these against. Ten ions' bonds in silica, two silicate glasses and As₂Se₃ were a mean of 3.7% from those in X-ray absorption, and mostly too long, which missed our mark of 3%. The measured ions have compensating charges nearby, which these lack, and six are in a glass of another composition.", "known_errors": "Cells scatter by a median 0.14 eV, and in 10 trials another seed's first search moved the stablest energy by a mean of 0.15 eV (each about 6% of a typical one), and at worst by 0.65 eV. In cells four times as large, 9 energies at charge +1 moved by a mean of 0.02 eV (about 1%), 16 at +2 by 0.10 eV (2%), and 10 at higher charges by 0.25 eV (5%), and at worst by 0.53 eV. About a tenth of charged sites have a potential that is centred away from the guest, and can be further off. VASP's r²SCAN, at the same structures, differed from 21 energies of solution by a mean of 0.04 eV (1.5%). A search twice as hard found a site over 0.1 eV lower for 16 of 81 charges, and ended that much higher for 3. Real films have rarer and deeper sites, and other defects, than a few small cells do, and their density may differ.", "film_alone": {"atoms_in_a_cell": {"Al": 44, "O": 66}, "density_g_per_cm3": 3.18, "r²SCAN_permittivity_at_Γ_as_a_median_of_three_cells": {"static": 7.99, "optical": 2.79}, "gap_at_Γ_eV": {"r²SCAN": 4.46, "r²SCAN+rVV10": 4.38, "PBEsol": 3.7, "HSE06": 5.53, "DD-PBE0": 7.41}}, "definitions": "An energy of solution is that of moving one atom from its own crystal (diamond-type Ge, relaxed in each semilocal method on a dense mesh), or from the vacuum, to the lowest site found in a cell. Any electrons go to or from the middle of that method's gap. A real contact sets another Fermi level, and each eV higher adds the charge × 1 eV, so a negative energy needn't mean that the metal dissolves. A charge is the whole cell's, and needn't be the guest's oxidation state. Its images are corrected by Kumagai and Oba's scheme. Charges from 0 to +4 were tried. A learned potential relaxed over 100 starts in a cell, in its voids and its bonds, and at each charge r²SCAN relaxed the lowest few and some others. In cell 1 r²SCAN also started from low sites found there for Pb, Al and Tl. In cell 2 r²SCAN also started from low sites found there for Fe, Ga and V. In cell 3 r²SCAN also started from low sites found there for Rh, Mo and V. In cell 4 r²SCAN also started from low sites found there for Y, Pd and Zr. The guest replaces no atom, so a slow reaction with the film could end lower. A charge has values only if r²SCAN leaves no loose electron, hole or spin in the film in at least half of the cells, though the film's own bonds may take up or give a pair of electrons. A level under 0 or over the gap lies in a band. Two of the film's atoms count as bonded up to 0.33 Å over their covalent radii's sum, unless both are Si, Ge, B or P and they share two or more N, O or C neighbours. A bond is listed as broken or made only if their distance also changes by over 0.5 Å, and a metal's contacts with metals, Si or Ge aren't listed.", "stablest_charge_at_mid-gap": {"r²SCAN": "+2", "r²SCAN+rVV10": "+2", "PBEsol": "+2", "HSE06": "+2", "DD-PBE0": "+2"}, "its_mean_energy_of_solution_eV": {"from_its_crystal": {"r²SCAN": 0.66, "r²SCAN+rVV10": 0.41, "PBEsol": 0.29}, "from_the_free_atom": {"r²SCAN": -3.22, "r²SCAN+rVV10": -3.65, "PBEsol": -3.86, "HSE06": -3.68, "DD-PBE0": -4.18}}, "references'_moments_μB": {"the_free_atom": 2.0}, "mean_charge_levels_over_the_valence_edge_eV": {"r²SCAN": {"+4/+2": 0.86, "+2/0": 3.34}, "r²SCAN+rVV10": {"+4/+2": 0.85, "+2/0": 3.33}, "PBEsol": {"+4/+2": 0.56, "+2/0": 2.98}, "HSE06": {"+4/+2": 1.75, "+2/0": 4.18}, "DD-PBE0": {"+4/+2": 2.88, "+2/0": 5.31}}, "methods_agree_on": {"the_stablest_charge": true, "the_sign_from_its_crystal": true, "the_sign_from_the_free_atom": true}, "by_charge": {"0": {"mean_from_its_crystal_eV": {"r²SCAN": 2.88, "r²SCAN+rVV10": 2.7, "PBEsol": 2.55}, "mean_from_the_free_atom_eV": {"r²SCAN": -1.0, "r²SCAN+rVV10": -1.36, "PBEsol": -1.6, "HSE06": -0.85, "DD-PBE0": -0.96}, "r²SCAN_lowest_sites": {"cell 1": {"from_its_crystal_eV": 3.06, "film's_bonds_changed": {"broken": {"Al–O": 1}, "made": {"Al–O": 1}}, "neighbours_Å": "O 1.95, O 2.15, Al 2.42, Al 2.43", "guest's_Bader_charge_e": -0.08, "cell's_moment_μB": 0, "highest_filled_level": {"over_the_film's_valence_edge_eV": 2.01, "share_on_the_guest": 0.37}, "atoms_within_3.6_Å_of_the_guest_xyz": "O 1.33 1.43 0.01; O 1.50 -1.04 1.15; Al -0.24 -0.99 2.20; Al 0.82 -0.96 -2.08; O -1.93 1.48 -0.95; O -0.60 -2.40 1.19; Al 2.47 0.56 1.12; O 0.53 -2.61 -1.17; O 0.63 1.03 -2.70; O -1.81 -0.38 -2.45; Al 1.32 2.41 -1.46; O -3.01 -0.78 0.23; Al -1.15 1.43 -2.58; Al 1.26 -2.90 0.64; Al -2.83 0.46 1.57; O 1.61 1.16 2.62; Al -1.58 2.92 0.03; Al -2.24 -2.40 0.61; O -1.90 -0.52 2.70; O -2.16 2.08 1.53; Al -3.18 0.23 -1.30; Al 0.79 2.70 2.14; O -0.40 3.07 -1.77"}, "cell 2": {"from_its_crystal_eV": 2.99, "film's_bonds_changed": "none", "neighbours_Å": "O 2.02, O 2.31, O 2.46, Al 2.54, Al 2.59", "guest's_Bader_charge_e": 0.0, "cell's_moment_μB": 0, "highest_filled_level": {"over_the_film's_valence_edge_eV": 2.31, "share_on_the_guest": 0.45}, "atoms_within_3.6_Å_of_the_guest_xyz": "O -1.53 1.06 -0.79; O -0.66 -2.14 -0.57; O 2.33 -0.01 0.77; Al 2.14 1.20 -0.64; Al -0.91 0.00 2.43; O 1.04 2.59 -0.55; O -0.36 -1.77 2.32; O -2.47 0.39 1.73; Al -1.68 0.46 -2.51; Al 0.04 -3.01 0.88; Al -0.61 2.82 -1.30; Al -2.58 1.84 0.61; O 1.73 -2.83 0.24; Al -0.69 -2.17 -2.44; O -2.43 -1.54 -1.99; O -0.44 1.77 3.00; O -0.54 -0.64 -3.42; Al 3.12 -1.62 0.54"}, "cell 3": {"from_its_crystal_eV": 2.7, "film's_bonds_changed": {"broken": {"Al–O": 1}}, "neighbours_Å": "O 2.02, O 2.10, Al 2.60, Al 2.61", "guest's_Bader_charge_e": -0.02, "cell's_moment_μB": 0, "highest_filled_level": {"over_the_film's_valence_edge_eV": 2.49, "share_on_the_guest": 0.4}, "atoms_within_3.6_Å_of_the_guest_xyz": "O -0.82 0.05 -1.84; O 1.55 1.12 -0.87; Al 0.93 -2.43 -0.10; Al -1.29 1.28 1.87; Al -1.20 -1.61 -1.75; O -2.40 -1.53 -0.45; O 1.91 -1.70 1.39; Al 2.32 -0.02 -1.97; O -1.48 2.61 0.59; O -1.67 -0.34 2.62; O 2.59 -1.50 -1.10; O 0.26 -2.61 -1.83; O -0.58 -3.08 0.73; Al 2.05 2.63 -0.17; O 1.07 2.94 1.20; Al -0.27 1.14 -3.15; O -0.01 1.35 3.18; Al -2.56 2.34 -0.80; O 1.25 0.04 -3.37"}, "cell 4": {"film's_bonds_changed": {"broken": {"Al–O": 17}, "made": {"Al–O": 17}}, "neighbours_Å": "O 1.93, Al 2.76", "guest's_Bader_charge_e": 0.2, "cell's_moment_μB": 0, "highest_filled_level": {"over_the_film's_valence_edge_eV": 3.18, "share_on_the_guest": 0.44}}}}, "+1": {"mean_from_its_crystal_eV": {"r²SCAN": 2.04, "r²SCAN+rVV10": 1.84, "PBEsol": 1.84}, "mean_from_the_free_atom_eV": {"r²SCAN": -1.83, "r²SCAN+rVV10": -2.22, "PBEsol": -2.31, "HSE06": -1.96, "DD-PBE0": -2.3}, "r²SCAN_lowest_sites": {"cell 1": {"from_its_crystal_eV": 1.97, "charge_correction_in_that_eV": 0.09, "film's_bonds_changed": {"broken": {"Al–O": 8}, "made": {"Al–O": 7}}, "neighbours_Å": "O 1.85, O 2.04", "guest's_Bader_charge_e": 0.69, "cell's_moment_μB": 1.0, "guest's_Hirshfeld_moment_μB": 0.52, "highest_filled_level": {"over_the_film's_valence_edge_eV": 3.22, "share_on_the_guest": 0.51}}, "cell 2": {"from_its_crystal_eV": 2.64, "charge_correction_in_that_eV": 0.23, "film's_bonds_changed": "none", "guest's_Bader_charge_e": 0.69, "cell's_moment_μB": 1.0, "guest's_Hirshfeld_moment_μB": 0.5, "highest_filled_level": {"over_the_film's_valence_edge_eV": 1.51, "share_on_the_guest": 0.5}, "lowest_empty_level": {"over_the_film's_valence_edge_eV": 3.06, "share_on_the_guest": 0.49}}, "cell 3": {"from_its_crystal_eV": 2.09, "charge_correction_in_that_eV": 0.22, "film's_bonds_changed": {"broken": {"Al–O": 1}}, "neighbours_Å": "O 1.93, O 1.99, Al 2.78, Al 2.83", "guest's_Bader_charge_e": 0.67, "cell's_moment_μB": 1.0, "guest's_Hirshfeld_moment_μB": 0.45, "highest_filled_level": {"over_the_film's_valence_edge_eV": 1.84, "share_on_the_guest": 0.44}, "lowest_empty_level": {"over_the_film's_valence_edge_eV": 3.37, "share_on_the_guest": 0.45}, "atoms_within_3.6_Å_of_the_guest_xyz": "O -0.81 -0.08 -1.74; O 1.49 1.00 -0.86; Al -1.48 1.21 2.02; Al -1.35 -1.72 -1.74; Al 0.87 -2.69 -0.06; O -1.51 2.32 0.58; O 1.78 -1.86 1.39; Al 2.25 -0.15 -1.98; O -2.50 -1.65 -0.41; O 2.44 -1.63 -1.07; O -1.79 -0.45 2.60; O 0.98 2.77 1.24; O 0.15 -2.67 -1.76; Al 1.98 2.52 -0.13; Al -0.36 1.01 -3.13; O -0.67 -3.19 0.76; O -0.13 1.22 3.23; Al -2.68 2.18 -0.78; O 1.16 -0.08 -3.35; O -1.70 2.13 -2.28"}, "cell 4": {"charge_correction_in_that_eV": 0.07, "film's_bonds_changed": {"broken": {"Al–O": 17}, "made": {"Al–O": 17}}, "neighbours_Å": "O 1.86", "guest's_Bader_charge_e": 0.76, "cell's_moment_μB": 1.0, "guest's_Hirshfeld_moment_μB": 0.53, "highest_filled_level": {"over_the_film's_valence_edge_eV": 2.3, "share_on_the_guest": 0.52}, "lowest_empty_level": {"over_the_film's_valence_edge_eV": 3.91, "share_on_the_guest": 0.48}}}}, "+2": {"mean_from_its_crystal_eV": {"r²SCAN": 0.66, "r²SCAN+rVV10": 0.41, "PBEsol": 0.29}, "mean_from_the_free_atom_eV": {"r²SCAN": -3.22, "r²SCAN+rVV10": -3.65, "PBEsol": -3.86, "HSE06": -3.68, "DD-PBE0": -4.18}, "r²SCAN_lowest_sites": {"cell 1": {"from_its_crystal_eV": 0.46, "charge_correction_in_that_eV": 0.56, "film's_bonds_changed": {"broken": {"Al–O": 8}, "made": {"Al–O": 6}}, "neighbours_Å": "O 1.85, O 2.00, O 2.05", "guest's_Bader_charge_e": 1.32, "cell's_moment_μB": 0, "highest_filled_level": {"over_the_film's_valence_edge_eV": -0.28, "share_on_the_guest": 0.39}, "atoms_within_3.6_Å_of_the_guest_xyz": "O -0.87 -0.57 -1.53; O 0.73 1.39 -1.23; O -1.52 1.36 -0.17; Al -1.01 1.34 -1.90; O 2.24 -0.71 -1.58; O -1.86 -0.11 2.22; Al -2.72 1.00 1.06; O 1.73 2.23 1.28; O 2.26 -1.53 1.56; Al 1.35 2.85 -0.33; Al -2.30 -1.73 1.39; Al -2.29 -1.66 -1.54; O -3.25 -0.70 0.22; O -0.73 -2.70 1.85; O -2.01 -2.73 -0.14; Al 3.18 -1.34 -0.10; Al 2.59 1.02 -2.07; Al 1.07 -2.80 1.79"}, "cell 2": {"from_its_crystal_eV": 1.03, "charge_correction_in_that_eV": 0.6, "film's_bonds_changed": {"broken": {"Al–O": 9}, "made": {"Al–O": 10}}, "neighbours_Å": "O 1.90, O 1.90, O 2.08", "guest's_Bader_charge_e": 1.35, "cell's_moment_μB": 0, "atoms_within_3.6_Å_of_the_guest_xyz": "O 0.84 0.97 1.40; O -0.30 -1.72 0.75; O -1.77 0.14 1.08; O 2.24 -1.01 -0.47; Al -2.09 -1.77 0.86; O 2.07 1.94 -0.91; Al -3.03 0.77 -0.06; Al 1.64 2.57 0.74; Al 0.16 1.25 3.02; Al 3.14 0.49 -1.12; Al 0.82 -3.02 1.26; Al 1.92 -2.52 -1.37; O 0.04 3.42 0.77; O -3.36 -1.04 -0.37; O -2.58 2.47 0.14"}, "cell 3": {"from_its_crystal_eV": 0.83, "charge_correction_in_that_eV": 0.7, "film's_bonds_changed": {"broken": {"Al–O": 14}, "made": {"Al–O": 14}}, "neighbours_Å": "O 1.81, O 1.90, O 1.92, Al 2.77", "guest's_Bader_charge_e": 1.32, "cell's_moment_μB": 0, "highest_filled_level": {"over_the_film's_valence_edge_eV": -0.04, "share_on_the_guest": 0.37}, "atoms_within_3.6_Å_of_the_guest_xyz": "O -0.04 1.81 -0.16; O -1.43 -0.49 -1.14; O 1.06 -0.38 -1.55; Al 0.95 -1.62 2.03; Al -0.39 -0.86 -2.63; O 0.18 -2.79 0.78; O -1.46 1.57 2.01; O -0.87 -1.21 2.55; O 1.91 -0.10 2.28; Al -2.97 -0.92 -0.39; Al 1.40 2.67 -0.86; Al -0.15 2.83 1.45; O 2.83 1.57 -0.30; Al 0.69 -3.06 -0.87; Al 3.07 0.45 1.04; Al -1.15 0.36 3.27; O -0.20 -2.63 -2.29; O -0.56 0.88 -3.39; Al 2.27 -0.03 -2.77"}, "cell 4": {"charge_correction_in_that_eV": 0.54, "film's_bonds_changed": {"broken": {"Al–O": 15}, "made": {"Al–O": 18}}, "neighbours_Å": "O 1.96, O 1.97, O 2.16", "guest's_Bader_charge_e": 1.38, "cell's_moment_μB": 0, "highest_filled_level": {"over_the_film's_valence_edge_eV": -0.64, "share_on_the_guest": 0.41}, "atoms_within_3.6_Å_of_the_guest_xyz": "O -1.20 1.22 -0.94; O -0.50 -1.03 -1.60; O 2.14 -0.10 -0.30; Al -2.16 0.01 -1.93; O 1.34 0.56 -2.77; O -3.02 0.11 0.97; O -0.06 2.51 2.03; Al 2.67 -0.52 -1.95; Al 0.12 -2.80 -1.91; Al 0.04 -0.46 -3.42; Al 3.35 0.51 0.81"}}}, "+3": {"mean_from_its_crystal_eV": {"r²SCAN": 2.46, "r²SCAN+rVV10": 2.18, "PBEsol": 2.0}, "mean_from_the_free_atom_eV": {"r²SCAN": -1.42, "r²SCAN+rVV10": -1.88, "PBEsol": -2.15, "HSE06": -2.18, "DD-PBE0": -2.86}, "r²SCAN_lowest_sites": {"cell 1": {"from_its_crystal_eV": 2.54, "charge_correction_in_that_eV": 1.35, "film's_bonds_changed": {"broken": {"Al–O": 10}, "made": {"Al–O": 6}}, "neighbours_Å": "O 1.75, O 1.83, O 1.88", "guest's_Bader_charge_e": 1.85, "cell's_moment_μB": 1.0, "guest's_Hirshfeld_moment_μB": 0.44, "highest_filled_level": {"over_the_film's_valence_edge_eV": 0.14, "share_on_the_guest": 0.39}, "lowest_empty_level": {"over_the_film's_valence_edge_eV": 1.61, "share_on_the_guest": 0.4}}, "cell 2": {"charge_correction_in_that_eV": 1.56, "film's_bonds_changed": {"broken": {"Al–O": 9}, "made": {"Al–O": 9}}, "neighbours_Å": "O 1.86, O 1.87, O 1.91, O 2.26", "guest's_Bader_charge_e": 1.86, "cell's_moment_μB": 1.0, "guest's_Hirshfeld_moment_μB": 0.37, "highest_filled_level": {"over_the_film's_valence_edge_eV": 0.26, "share_on_the_guest": 0.36}, "lowest_empty_level": {"over_the_film's_valence_edge_eV": 1.53, "share_on_the_guest": 0.34}, "atoms_within_3.6_Å_of_the_guest_xyz": "O 0.05 -0.99 1.57; O -1.65 -0.03 -0.89; O 0.93 -1.26 -1.10; O 0.28 2.21 -0.36; O 0.36 0.68 -2.77; Al -1.42 0.37 -2.71; O -2.55 -0.70 1.66; Al 0.60 -2.98 -0.74; Al 1.54 -0.59 -2.67; Al 1.97 2.50 0.13; O -0.88 -3.09 0.20; Al -3.20 -0.52 -0.04; Al 0.40 2.42 -2.17; Al 1.36 -1.71 2.57; O 1.70 2.23 1.90; Al -1.33 -1.02 2.97; O 3.20 1.17 -0.11; Al 0.84 1.22 3.10; O -0.85 0.68 3.42; O -1.37 2.23 -2.46"}, "cell 3": {"from_its_crystal_eV": 1.77, "charge_correction_in_that_eV": 1.53, "film's_bonds_changed": {"broken": {"Al–O": 14}, "made": {"Al–O": 13}}, "neighbours_Å": "O 1.77, O 1.88, O 1.92, O 2.04", "guest's_Bader_charge_e": 1.9, "cell's_moment_μB": 1.0, "guest's_Hirshfeld_moment_μB": 0.42, "highest_filled_level": {"over_the_film's_valence_edge_eV": 0.34, "share_on_the_guest": 0.4}, "lowest_empty_level": {"over_the_film's_valence_edge_eV": 1.86, "share_on_the_guest": 0.37}}, "cell 4": {"charge_correction_in_that_eV": 1.42, "film's_bonds_changed": {"broken": {"Al–O": 16}, "made": {"Al–O": 18}}, "neighbours_Å": "O 1.84, O 1.87, O 1.98, O 2.03", "guest's_Bader_charge_e": 1.88, "cell's_moment_μB": 1.0, "guest's_Hirshfeld_moment_μB": 0.47, "highest_filled_level": {"over_the_film's_valence_edge_eV": -0.54, "share_on_the_guest": 0.42}, "lowest_empty_level": {"over_the_film's_valence_edge_eV": 0.99, "share_on_the_guest": 0.44}, "atoms_within_3.6_Å_of_the_guest_xyz": "O -1.61 0.82 -0.35; O -0.80 -1.49 -0.81; O 0.78 0.18 -1.81; O 1.87 -0.67 0.43; Al -2.54 -0.53 -1.23; Al -0.31 -1.03 -2.74; Al 2.48 -1.17 -1.16; O -0.36 1.90 2.69; Al 1.99 1.43 -2.26; O 1.48 -2.58 -1.63; O -1.80 -0.06 -2.88; Al -2.25 2.56 -0.48; Al 3.10 0.02 1.51; Al -0.16 -3.28 -1.14; O -0.74 3.48 -0.25"}}}, "+4": {"mean_from_its_crystal_eV": {"r²SCAN": 3.41, "r²SCAN+rVV10": 3.1, "PBEsol": 2.87}, "mean_from_the_free_atom_eV": {"r²SCAN": -0.47, "r²SCAN+rVV10": -0.96, "PBEsol": -1.28, "HSE06": -1.65, "DD-PBE0": -2.54}, "r²SCAN_lowest_sites": {"cell 1": {"from_its_crystal_eV": 3.46, "charge_correction_in_that_eV": 2.61, "film's_bonds_changed": {"broken": {"Al–O": 11}, "made": {"Al–O": 6}}, "neighbours_Å": "O 1.67, O 1.74, O 1.76, O 1.84", "guest's_Bader_charge_e": 2.51, "cell's_moment_μB": 0}, "cell 2": {"charge_correction_in_that_eV": 2.87, "film's_bonds_changed": {"broken": {"Al–O": 8}, "made": {"Al–O": 10}}, "neighbours_Å": "O 1.74, O 1.78, O 1.79, O 1.80", "guest's_Bader_charge_e": 2.52, "cell's_moment_μB": 0, "atoms_within_3.6_Å_of_the_guest_xyz": "O 0.35 -0.49 1.63; O 0.41 1.72 -0.21; O -1.64 -0.02 -0.71; O 0.94 -1.14 -1.03; O 0.26 0.72 -2.71; Al -1.49 0.39 -2.56; Al 0.61 -2.89 -0.62; O -0.86 -2.90 0.37; Al 0.37 2.39 -2.02; Al 1.56 -0.42 -2.73; O -2.48 -0.67 1.88; Al 2.04 2.45 0.29; Al -3.19 -0.47 0.18; Al 1.36 -1.61 2.67; O -1.42 2.24 -2.18; O 1.70 2.22 2.02; Al 0.79 1.17 3.15; O 3.29 1.16 0.05"}, "cell 3": {"from_its_crystal_eV": 2.28, "charge_correction_in_that_eV": 2.87, "film's_bonds_changed": {"broken": {"Al–O": 15}, "made": {"Al–O": 13}}, "neighbours_Å": "O 1.79, O 1.79, O 1.83, O 1.90, O 1.91", "guest's_Bader_charge_e": 2.54, "cell's_moment_μB": 0}}}}, "doubts": ["Some of these results are doubtful; see the notes after them."], "notes_on_the_results": {"doubts": ["At charge 0, the cells' sites rank quite differently in PBEsol and DD-PBE0 than in r²SCAN, so the mean there is probably too high, and its levels unsure.", "At charge +1, the cells' sites rank quite differently in PBEsol and DD-PBE0 than in r²SCAN, so the mean there is probably too high, and its levels unsure.", "At charge +2, the cells' sites rank quite differently in DD-PBE0 than in r²SCAN, so the mean there is probably too high, and its levels unsure.", "At charge +3, the cells' sites rank quite differently in PBEsol and DD-PBE0 than in r²SCAN, so the mean there is probably too high, and its levels unsure.", "At charge +4, the cells' sites rank quite differently in PBEsol than in r²SCAN, so the mean there is probably too high, and its levels unsure."]}, "run_times": ["the guest's starting places, by geometry alone, 4 runs: 8 to 11 s each on 4 vCPUs (AMD EPYC).", "relaxations with a learned potential, and not DFT, 40 runs (111 atoms): 6 to 24 s each on one shared H100.", "relaxations at each charge, in r²SCAN at the searches' cutoff, in our DFT code, 4 runs (111 atoms): 1,393 to 2,132 s each on 8 vCPUs (AMD EPYC).", "relaxations at each charge, in r²SCAN at the searches' cutoff, in our DFT code, 23 runs (111 atoms): 101 to 514 s each on 4 vCPUs (AMD EPYC, AMD EPYC 9755, Intel Xeon).", "relaxations of the film with the guest taken out, in r²SCAN at the searches' cutoff, in our DFT code, 16 runs (110 atoms): 95 to 407 s each on 4 vCPUs (AMD EPYC 9755).", "single points in r²SCAN, with the search for lower states, in our DFT code, 16 runs (110 atoms): 38 to 163 s each on 8 vCPUs (AMD EPYC 9755).", "single points in r²SCAN, then r²SCAN+rVV10, then PBEsol, with the search for lower states, in our DFT code, 24 runs (110 to 111 atoms): 32 to 270 s each on 8 vCPUs (AMD EPYC, AMD EPYC 9755, Intel Xeon).", "single points in HSE06, then DD-PBE0, with the search for lower states, in our DFT code, 4 runs (110 atoms): 12 to 19 s each on one H200.", "single points in HSE06, then DD-PBE0, with the search for lower states, in our DFT code, 8 runs (111 atoms): 113 to 778 s each on 16 vCPUs (AMD EPYC, Intel Xeon, Intel Xeon 6975P-C).", "single points in HSE06, then DD-PBE0, with the search for lower states, in our DFT code, 12 runs (111 atoms): 13 to 44 s each on one H100.", "the free atom in r²SCAN, in our DFT code (1 atoms): 193 s on 8 vCPUs (AMD EPYC).", "the free atom in r²SCAN+rVV10, in our DFT code (1 atoms): 156 s on 8 vCPUs (AMD EPYC).", "the free atom in PBEsol, in our DFT code (1 atoms): 48 s on 8 vCPUs (AMD EPYC).", "the free atom in HSE06, in our DFT code (1 atoms): 116 s on 8 vCPUs (AMD EPYC).", "the free atom in DD-PBE0, in our DFT code (1 atoms): 118 s on 8 vCPUs (AMD EPYC).", "the guest's own crystal, relaxed in r²SCAN, in our DFT code (2 atoms): 9 s on 8 vCPUs (AMD EPYC).", "the guest's own crystal, relaxed in r²SCAN+rVV10, in our DFT code (2 atoms): 16 s on 8 vCPUs (AMD EPYC).", "the guest's own crystal, relaxed in PBEsol, in our DFT code (2 atoms): 8 s on 8 vCPUs (AMD EPYC)."]}